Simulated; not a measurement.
{"series": "on bare α-Al₂O₃(0001): ZnEt₂ loses one Et after another, the first as it arrives from the gas", "what_changes": "the number of ligands already lost", "about": "These values are gathered from the members' own records, and the series may have further members that aren't given here. A pair of members is compared in the methods that have both. The methods disagree on it if two put it in opposite orders, each by more than any stated margin, and it's otherwise too close to tell if one is within that margin. Signs are counted likewise. A percentage is null where the mean size is within the margin. Agreement between methods doesn't show that they're right.", "quantities": [{"quantity": "the reaction energy, in eV", "methods_and_checks": [{"for": ["0"], "about": "Plane-wave PAW DFT on slabs in VASP 6.6.1, with no zero-point terms. A learned potential proposed the structures, r²SCAN+rVV10 converged them, and any other method is a single point on those. This sort of step missed our check against measurements. Against 2 measured activation energies of water's and methanol's sticking on Si(001), with zero-point terms added, r²SCAN+rVV10 was off by 0.45 eV on average (123% of their mean size), and too low in each. On the same structures the error was 0.27 eV (74%) in HSE06-D3(BJ), 0.33 eV (92%) in rev-vdW-DF2, 0.15 eV (40%) in RPBE. An apparent activation energy of sticking is only a rough measure of the saddle's energy from the gas. No precursor was checked. These checks, and any counts of repeated searches, are from calculations in our DFT code, another code. On our DFT code's structures for 81 cases, VASP's barriers and energies differed from that code's by a mean 0.016 eV in r²SCAN+rVV10 (1.4% of their mean size), by 0.009 eV or less in HSE06-D3(BJ) and RPBE (under 1%), and by 0.031 eV in rev-vdW-DF2 (3%). In the 38 quickest of 64 cases that were repeated whole, r²SCAN+rVV10's values differed by a median 0.013 eV (1%). But three of those searches ended with another path or site, and had values up to fourfold, or 1.5 eV, apart. RPBE has no dispersion term, so can put a state that dispersion binds, as it does a large adsorbed molecule, far too high. The methods' agreement is therefore also counted without it."}, {"for": ["1"], "about": "Plane-wave PAW DFT on slabs in VASP 6.6.1, with no zero-point terms. A learned potential proposed the structures, r²SCAN+rVV10 converged them, and any other method is a single point on those. This sort of step hasn't been checked against measurements. Where 17 of our saddles' energies from the gas were set against experiments, mostly for small molecules on silicon and metals, r²SCAN+rVV10 was off by 0.38 eV on average (70% of their mean size), and too low in 16. On the same structures the error was 0.30 eV (55%) in rev-vdW-DF2, 0.28 eV (51%) in RPBE. These checks, and any counts of repeated searches, are from calculations in our DFT code, another code. On our DFT code's structures for 81 cases, VASP's barriers and energies differed from that code's by a mean 0.016 eV in r²SCAN+rVV10 (1.4% of their mean size), by 0.009 eV or less in HSE06-D3(BJ) and RPBE (under 1%), and by 0.031 eV in rev-vdW-DF2 (3%). In the 38 quickest of 64 cases that were repeated whole, r²SCAN+rVV10's values differed by a median 0.013 eV (1%). But three of those searches ended with another path or site, and had values up to fourfold, or 1.5 eV, apart. RPBE has no dispersion term, so can put a state that dispersion binds, as it does a large adsorbed molecule, far too high. The methods' agreement is therefore also counted without it."}], "members": [{"member": "0", "note": "Its own record lists a doubt. A deeper minimum, in which a bond had already parted, isn't counted.", "r²SCAN+rVV10": -2.66, "HSE06-D3(BJ)": -2.76, "rev-vdW-DF2": -2.22, "RPBE": -0.91}, {"member": "1", "note": "Its own record lists a doubt.", "r²SCAN+rVV10": 0.43, "HSE06-D3(BJ)": 0.42, "rev-vdW-DF2": 0.49, "RPBE": 0.44}], "agreement": {"margin": 0.03, "all methods but RPBE": {"on_each_member's_sign": {"agree": 2, "disagree": 0}, "on_each_pair's_order": {"agree": 1, "disagree": 0}}, "all methods": {"on_each_member's_sign": {"agree": 2, "disagree": 0}, "on_each_pair's_order": {"agree": 1, "disagree": 0}}, "HSE06-D3(BJ) against r²SCAN+rVV10": {"on_each_member's_sign": {"agree": 2, "disagree": 0}, "on_each_pair's_order": {"agree": 1, "disagree": 0}, "mean_difference": -0.055, "mean_absolute_difference_as_percent_of_the_mean_size": 3.6, "mean_absolute_difference_in_changes_between_members_as_percent_of_their_mean_size": 2.9}, "rev-vdW-DF2 against r²SCAN+rVV10": {"on_each_member's_sign": {"agree": 2, "disagree": 0}, "on_each_pair's_order": {"agree": 1, "disagree": 0}, "mean_difference": 0.25, "mean_absolute_difference_as_percent_of_the_mean_size": 16.2, "mean_absolute_difference_in_changes_between_members_as_percent_of_their_mean_size": 12.3}, "RPBE against r²SCAN+rVV10": {"on_each_member's_sign": {"agree": 2, "disagree": 0}, "on_each_pair's_order": {"agree": 1, "disagree": 0}, "mean_difference": 0.88, "mean_absolute_difference_as_percent_of_the_mean_size": 57.0, "mean_absolute_difference_in_changes_between_members_as_percent_of_their_mean_size": 56.3}}}]}